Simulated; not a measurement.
{"formula": "HfNiRhSn", "space_group": "F-43m", "property": "Bader charges", "method": {"name": "r²SCAN, with Bader's analysis of the density", "program": "our DFT code", "known_error": "In our tests on over 100 crystals, our DFT code's and VASP's mean charges of an element differed by 0.01 e in the median, and by about 0.3 e at most, in perchlorates, where our DFT code's match a calculation with all the electrons."}, "notes": ["A Bader charge is not an oxidation state: in a salt it's usually smaller, and in an alloy it also counts how the atoms share the space.", "Our own script averages the atoms' charges, and gives any maximum of the density on a bond between two like atoms of a non-metal or metalloid to those atoms.", "Electrons between the atoms, as in an electride, count as an atom's unless the density has a maximum there.", "The values leave out spin–orbit coupling."], "values": {"mean_charges_e": {"Hf": 1.65, "Ni": -0.52, "Rh": -1.25, "Sn": 0.13}, "mean_basin_volumes_Å3": {"Hf": 13.1, "Ni": 14.1, "Rh": 19.2, "Sn": 17.9}}, "structure": {"cell": {"a": 6.36}, "sites": [["Hf", "4a", 0, 0, 0], ["Ni", "4c", 0.25, 0.25, 0.25], ["Rh", "4d", 0.75, 0.75, 0.75], ["Sn", "4b", 0.5, 0.5, 0.5]], "relaxed_in": "r²SCAN", "starting_structure": "a calculated one from the Open Quantum Materials Database"}, "ground_state": {"method": "r²SCAN", "program": "our DFT code", "energy_above_hull_meV_per_atom": 90, "magnetic_order": "none"}, "run_times": {"this_property": ["Our DFT code, r²SCAN single point with Bader charges (4 atoms, 15×15×15 k-mesh): 21 s on 4 vCPUs (AMD EPYC)."]}}